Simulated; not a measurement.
{"formula": "GaP", "crystal": "GaP", "space_group": "F-43m", "property": "the lattice thermal conductivity of a pure crystal", "method": {"programs": "VASP 6.6.1 for the forces, phono3py 4.13 for three-phonon scattering and the Boltzmann equation, FourPhonon 1.3 for four-phonon scattering, and our own scripts for the sum over the three lowest branches, isotope scattering (by Tamura's formula), relaxations and force constants", "steps": ["The pure crystal was relaxed in each method, at 0 K and with no thermal expansion. HSE06's was relaxed in r²SCAN with the hybrid's change in the forces and stress added, as found in a supercell of 64 atoms.", "Its harmonic force constants come from moving each atom by ±0.02 Å, in r²SCAN in a supercell of 216 atoms. HSE06's and PBEsol's are those, plus the method's own difference from r²SCAN in 64 atoms. Each supercell has one k-point, away from Γ, and a cutoff of 420 eV. The host's Ga has its d shell in the PAW core. The dipoles' long-range part has VASP's Born charges in PBEsol, and the electronic permittivity in r²SCAN from our DFT code. It's multiplied by 1.02 in HSE06 and 0.89 in PBEsol, as fitted to their distant force constants.", "Its third- and fourth-order constants were fitted to the forces in small, randomly shaken supercells, in r²SCAN and in PBEsol. HSE06 has no fit of its own. It takes r²SCAN's, with the third order multiplied by 1.01, the ratio of the two methods' cubic forces in one shaken supercell.", "The conductivity is the lattice's alone, with three-phonon, four-phonon and natural isotope scattering, and is a mean over directions unless one is named. Relaxation times were summed over a mesh of 29,791 wavevectors, except in the three lowest branches, which our own script summed over 6,000 distinct ones that crowd towards Γ. There the three- and four-phonon rates are interpolated, with the three-phonon ones near Γ calculated on meshes two and four times as fine. For longer waves than were calculated, both are taken to fall as the square of the frequency. What the full solution of the Boltzmann equation adds to the relaxation times' result was taken from a mesh of 9,261 wavevectors, and the tunnelling between branches was added."], "known_error": "Against measurements on 12 pure diamond, zincblende and wurtzite crystals at 300 K, the conductivity is typically off by 6% in r²SCAN, 7% in HSE06 and 8% in PBEsol, and ten are within 20% in every method. CdTe and ZnTe are 22 to 64% too high, though those samples conduct about a quarter less than handbooks give. No oxide, and no other structure, was among them. "}, "results": {"r²SCAN": {"mean_conductivity_W_per_m_K": {"200 K": 173, "300 K": 103, "400 K": 71.1, "600 K": 42.1}, "at_300_K_W_per_m_K": {"with no isotope scattering": 113, "with boundaries that limit free paths to 20 nm": 8.03, "with boundaries that limit free paths to 100 nm": 22.3, "with boundaries that limit free paths to 1000 nm": 58.9}, "below_which_10_50_and_90_percent_of_the_heat_is_carried_by_relaxation_times_at_300_K": {"frequency_THz": [0.65, 2.1, 3.5], "free_path_nm": [65, 770]}, "highest_phonon_THz": 12.1, "the_three_speeds_of_sound_averaged_over_directions_km_per_s": [3.53, 4.01, 6.39]}, "HSE06": {"mean_conductivity_W_per_m_K": {"200 K": 189, "300 K": 113, "400 K": 78.3, "600 K": 46.7}, "at_300_K_W_per_m_K": {"with no isotope scattering": 126, "with boundaries that limit free paths to 20 nm": 8.41, "with boundaries that limit free paths to 100 nm": 23.6, "with boundaries that limit free paths to 1000 nm": 63.2}, "below_which_10_50_and_90_percent_of_the_heat_is_carried_by_relaxation_times_at_300_K": {"frequency_THz": [0.67, 2.1, 3.5], "free_path_nm": [68, 840]}, "highest_phonon_THz": 12.3, "the_three_speeds_of_sound_averaged_over_directions_km_per_s": [3.57, 4.04, 6.44]}, "PBEsol": {"mean_conductivity_W_per_m_K": {"200 K": 168, "300 K": 98.3, "400 K": 66.4, "600 K": 38.3}, "at_300_K_W_per_m_K": {"with no isotope scattering": 110, "with boundaries that limit free paths to 20 nm": 8.13, "with boundaries that limit free paths to 100 nm": 22.0, "with boundaries that limit free paths to 1000 nm": 56.3}, "below_which_10_50_and_90_percent_of_the_heat_is_carried_by_relaxation_times_at_300_K": {"frequency_THz": [0.56, 2.0, 3.3], "free_path_nm": [58, 760]}, "highest_phonon_THz": 11.9, "the_three_speeds_of_sound_averaged_over_directions_km_per_s": [3.31, 3.79, 6.17]}}, "structure": {"cell_in_Å": {"r²SCAN": {"a": 5.467}, "HSE06": {"a": 5.463}, "PBEsol": {"a": 5.474}}, "sites_in_r²SCAN": [["Ga", "4a", 0.0, 0.0, 0.0], ["P", "4c", 0.25, 0.25, 0.25]], "starting_structure": "a measured one from the Crystallography Open Database"}, "run_times": ["r²SCAN relaxation of the host in VASP (2 atoms): 104 s on 16 vCPUs (AMD EPYC).", "r²SCAN single point of the host's supercell in VASP, 10 runs (64 to 216 atoms): 34 to 407 s each on 32 vCPUs (AMD EPYC, Intel Xeon).", "r²SCAN force constants of the host in VASP, 2 runs (216 atoms): 1,007 to 1,212 s each on 32 vCPUs (AMD EPYC).", "the choice of shaken supercells: 2 s on 4 vCPUs (Intel Xeon).", "r²SCAN forces in a shaken supercell of the host in VASP, 38 runs (16 to 32 atoms): 61 to 362 s each on 16 vCPUs (AMD EPYC, Intel Xeon).", "PBEsol relaxation of the host in VASP (2 atoms): 42 s on 16 vCPUs (AMD EPYC).", "PBEsol Born charges of the host in VASP (2 atoms): 243 s on 32 vCPUs (AMD EPYC).", "the fit of the host's anharmonic force constants, 2 runs: 3 to 4 s each on 16 vCPUs (AMD EPYC).", "three-phonon and isotope scattering in phono3py, 3 runs: 472 to 637 s each on 16 vCPUs (AMD EPYC, Intel Xeon).", "four-phonon scattering in FourPhonon, 12 runs: 15 to 34 s each on 16 vCPUs (AMD EPYC, Intel Xeon).", "three-phonon scattering near Γ, on finer meshes, in phono3py, 21 runs: 125 to 296 s each on 16 vCPUs (AMD EPYC, Intel Xeon).", "the pure crystal's Boltzmann equation in phono3py, 3 runs: 142 to 156 s each on 16 vCPUs (AMD EPYC, Intel Xeon).", "HSE06 single point of the host's supercell in VASP, 7 runs (64 atoms): 100 to 141 s each on 32 vCPUs (AMD EPYC, Intel Xeon).", "r²SCAN relaxation of the host, with the hybrid's change in its forces and stress added, in VASP, 2 runs (2 atoms): 30 to 73 s each on 16 vCPUs (AMD EPYC, Intel Xeon).", "HSE06 force constants of the host in VASP, 2 runs (64 atoms): 349 to 503 s each on 32 vCPUs (AMD EPYC, Intel Xeon).", "r²SCAN force constants of the host in VASP, 2 runs (64 atoms): 172 to 197 s each on 16 vCPUs (AMD EPYC).", "PBEsol single point of the host's supercell in VASP, 3 runs (64 atoms): 20 to 23 s each on 32 vCPUs (AMD EPYC).", "PBEsol force constants of the host in VASP, 2 runs (64 atoms): 94 to 102 s each on 16 vCPUs (AMD EPYC, Intel Xeon).", "PBEsol forces in a shaken supercell of the host in VASP, 38 runs (16 to 32 atoms): 26 to 116 s each on 16 vCPUs (AMD EPYC, Intel Xeon)."]}